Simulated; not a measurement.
{"formula": "YSc6Zr2", "space_group": "P-6m2", "property": "orbital make-up of the electronic states", "method": {"name": "r²SCAN, with Löwdin's projections of the states", "program": "our DFT code", "known_error": "In our tests on 61 crystals, our DFT code and VASP agreed within 0.05 eV on a centre and 1 point on a share nine times in ten, but another choice of orbitals often changes a share by 10 to 60% of itself, and typically moves a centre by 0.1 eV, or by 0.3 for an early metal's d and 0.7 for a metal's p."}, "notes": ["Our DFT code projects the states on free atoms' orbitals, made orthogonal by Löwdin's method, and our own script averages over energy, so counts and shares are approximate.", "A shell's centre is the mean energy of the middle 80% of its filled states, over all its element's atoms, and its marks are the means around their 10% and 90% points. Its count includes its share of the bonds, so a formally empty shell has one too.", "Energies are from the Fermi level, and states are counted down to −17 eV. A shell may have gaps between its marks, so its centre is a mean and needn't be a level. Weight in a distant band can pull a mark far out, and the centre too.", "Densities of states are of both spins, and are converged to about 5%, except beside narrow peaks and in dips. Those at the Fermi level are averaged over about 0.1 eV, so beside a steep edge they take in its tail.", "The rest of the states lies in shells that aren't named, such as most elements' outer s, or in no orbital, as between the atoms. Most metals' empty p shells aren't projected on, so their neighbours' counts and shares take in part of that weight.", "The d shells of Y and Sc are wide enough to take in part of the neighbours' states, so their weight in the filled states and at the Fermi level can be too high.", "The remaining notes are on the crystal's structure and ground state.", "r²SCAN can give a metal moments that are too large, or that the real one lacks, and can choose the wrong order."], "caution": "The crystal's structure or ground state is in some doubt; see the notes after the results.", "structure": {"cell": {"a": 3.319, "c": 24.154}, "sites": [["Y", "1a", 0, 0, 0], ["Sc", "2g", 0, 0, 0.2282], ["Sc", "2g", 0, 0, 0.4369], ["Sc", "2h", "1/3", "2/3", 0.1189], ["Zr", "2h", "1/3", "2/3", 0.3334]], "relaxed_in": "r²SCAN", "starting_structure": "a calculated one from the Alexandria database"}, "values": {"filled_shells": {"Y 4d": {"electrons_per_atom": 2.3, "centre_eV": -1.18, "lower_mark_eV": -2.3, "upper_mark_eV": -0.3}, "Sc 3d": {"electrons_per_atom": 1.8, "centre_eV": -0.91, "lower_mark_eV": -2.1, "upper_mark_eV": -0.2}, "Zr 4d": {"electrons_per_atom": 3.1, "centre_eV": -1.17, "lower_mark_eV": -2.2, "upper_mark_eV": -0.3}}, "states_at_the_fermi_level_per_eV_per_atom": 0.86, "mean_states_per_eV_per_atom_in_ranges_from_the_fermi_level": {"−1.5 to 0 eV": 1.24, "−0.3 to 0 eV": 1.1, "0 to 0.3 eV": 0.95, "0 to 1.5 eV": 1.5}, "shares_at_the_fermi_level_percent": {"Sc 3d": 53, "Zr 4d": 27, "Y 4d": 8, "the rest": 13}, "states_at_the_fermi_level_per_eV_per_atom_of_its_element": {"Y 4d": 0.61, "Sc 3d": 0.68, "Zr 4d": 1.03}}, "ground_state": {"method": "r²SCAN", "program": "our DFT code", "energy_above_hull_meV_per_atom": 67, "magnetic_order": "ferrimagnetic", "kind_of_order_is_decided_in_this_method": false}, "notes_on_the_results": {"notes": ["Within 1.5 eV of the Fermi level the density of states, per eV and atom and averaged over about 0.1 eV, is highest (2.25) at +1.30 eV. Within 1.5 eV of the Fermi level it is lowest (0.86) at the Fermi level.", "The remaining notes are on the crystal's structure and ground state.", "The magnetic order is undecided, since the lowest states are too close to rank with confidence.", "In its magnetic order, a distortion shifts atoms by up to 0.02 Å, which is averaged out in the structure that is given."]}, "run_times": {"this_property": ["Our DFT code, r²SCAN single point with density of states (9 atoms, 432 k-points, 1,587-point k-mesh for the density of states, spin-polarised): 78 s on 16 vCPUs (AMD EPYC)."]}}